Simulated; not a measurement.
{"series": "The resistance that guests add to the Σ3 (112)[1-10] symmetric tilt boundary of Cu (fcc)", "what_changes": "the guest", "about": "These values are gathered from the members' own records, and the series may have further members that aren't given here. A pair of members is compared in the methods that have both. The methods disagree on it if two put it in opposite orders, each by more than any stated margin, and it's otherwise too close to tell if one is within that margin. Signs are counted likewise. A percentage is null where the mean size is within the margin. Agreement between methods doesn't show that they're right.", "quantities": [{"quantity": "the added specific resistance at 1.6 guests per nm², in fΩ m²", "methods_and_checks": [{"for": ["Ag", "Al", "B", "C", "Cl", "F", "H", "Mg", "N", "Ni", "O", "P", "Ru", "S", "Si", "Ta", "Ti", "W", "Zn"], "about": "Landauer transmission from plane-wave DFT, in r²SCAN, PBEsol and LAK (the meta-GGA of Lebeda, Aschebrock and Kümmel), across one flat, ordered boundary that r²SCAN relaxed from potentials' proposals. The resistance leaves out the perfect crystals' ballistic one. We found no usable measurement of what a known amount of an impurity adds to a boundary's resistance. On elemental metals' clean boundaries this method missed its lab check, as in earlier studies, since real polycrystals resisted up to several times as much. The guests are an ordered array, relaxed from the lowest site that a dilute search found."}, {"for": ["Co", "Mn", "Mo"], "about": "The resistance leaves out the perfect crystals' ballistic one. We found no usable measurement of what a known amount of an impurity adds to a boundary's resistance. On elemental metals' clean boundaries this method missed its lab check, as in earlier studies, since real polycrystals resisted up to several times as much. The guests are an ordered array, relaxed from the lowest site that a dilute search found."}], "members": [{"member": "Ag", "note": "The clean boundary has 0.105 fΩ m² in r²SCAN. In r²SCAN and PBEsol and LAK this cell or the clean one lacks the second, refined self-consistent run, so their difference is less sure.", "r²SCAN": 0.021, "PBEsol": 0.02, "LAK": 0.022}, {"member": "Al", "note": "The clean boundary has 0.105 fΩ m² in r²SCAN. In r²SCAN and PBEsol and LAK this cell or the clean one lacks the second, refined self-consistent run, so their difference is less sure.", "r²SCAN": 0.029, "PBEsol": 0.027, "LAK": 0.034}, {"member": "B", "note": "The clean boundary has 0.105 fΩ m² in r²SCAN. In r²SCAN and PBEsol and LAK this cell or the clean one lacks the second, refined self-consistent run, so their difference is less sure.", "r²SCAN": 0.117, "PBEsol": 0.113, "LAK": 0.124}, {"member": "C", "note": "The clean boundary has 0.105 fΩ m² in r²SCAN. In r²SCAN and PBEsol and LAK this cell or the clean one lacks the second, refined self-consistent run, so their difference is less sure.", "r²SCAN": 0.185, "PBEsol": 0.181, "LAK": 0.191}, {"member": "Cl", "note": "The clean boundary has 0.105 fΩ m² in r²SCAN. In r²SCAN and PBEsol and LAK this cell or the clean one lacks the second, refined self-consistent run, so their difference is less sure.", "r²SCAN": 0.252, "PBEsol": 0.243, "LAK": 0.258}, {"member": "Co", "r²SCAN": 0.029, "PBEsol": 0.134, "LDA": 0.123}, {"member": "F", "note": "The clean boundary has 0.105 fΩ m² in r²SCAN. In r²SCAN and PBEsol and LAK this cell or the clean one lacks the second, refined self-consistent run, so their difference is less sure.", "r²SCAN": 0.154, "PBEsol": 0.149, "LAK": 0.158}, {"member": "H", "note": "The clean boundary has 0.105 fΩ m² in r²SCAN. In r²SCAN and PBEsol and LAK this cell or the clean one lacks the second, refined self-consistent run, so their difference is less sure.", "r²SCAN": 0.043, "PBEsol": 0.039, "LAK": 0.046}, {"member": "Mg", "note": "The clean boundary has 0.105 fΩ m² in r²SCAN. In r²SCAN and PBEsol and LAK this cell or the clean one lacks the second, refined self-consistent run, so their difference is less sure.", "r²SCAN": 0.03, "PBEsol": 0.029, "LAK": 0.03}, {"member": "Mn", "r²SCAN": 0.041, "PBEsol": 0.07, "LDA": 0.08}, {"member": "Mo", "r²SCAN": 0.45, "PBEsol": 0.553, "LDA": 0.552}, {"member": "N", "note": "The clean boundary has 0.105 fΩ m² in r²SCAN. In r²SCAN and PBEsol and LAK this cell or the clean one lacks the second, refined self-consistent run, so their difference is less sure.", "r²SCAN": 0.258, "PBEsol": 0.254, "LAK": 0.262}, {"member": "Ni", "note": "The clean boundary has 0.105 fΩ m² in r²SCAN. In r²SCAN the guest hardly binds to this boundary, if at all, so it wouldn't gather there. Its site lies 3.0 Å from the plane, inside a grain. In r²SCAN and PBEsol and LAK this cell or the clean one lacks the second, refined self-consistent run, so their difference is less sure.", "r²SCAN": 0.016, "PBEsol": 0.017, "LAK": 0.017}, {"member": "O", "note": "The clean boundary has 0.105 fΩ m² in r²SCAN. In r²SCAN and PBEsol and LAK this cell or the clean one lacks the second, refined self-consistent run, so their difference is less sure.", "r²SCAN": 0.245, "PBEsol": 0.242, "LAK": 0.25}, {"member": "P", "note": "The clean boundary has 0.105 fΩ m² in r²SCAN. In r²SCAN and PBEsol and LAK this cell or the clean one lacks the second, refined self-consistent run, so their difference is less sure.", "r²SCAN": 0.167, "PBEsol": 0.158, "LAK": 0.176}, {"member": "Ru", "note": "The clean boundary has 0.105 fΩ m² in r²SCAN. In r²SCAN and PBEsol and LAK this cell or the clean one lacks the second, refined self-consistent run, so their difference is less sure.", "r²SCAN": 0.211, "PBEsol": 0.211, "LAK": 0.211}, {"member": "S", "note": "The clean boundary has 0.105 fΩ m² in r²SCAN. In r²SCAN and PBEsol and LAK this cell or the clean one lacks the second, refined self-consistent run, so their difference is less sure.", "r²SCAN": 0.254, "PBEsol": 0.246, "LAK": 0.261}, {"member": "Si", "note": "The clean boundary has 0.105 fΩ m² in r²SCAN. In r²SCAN and PBEsol and LAK this cell or the clean one lacks the second, refined self-consistent run, so their difference is less sure.", "r²SCAN": 0.086, "PBEsol": 0.081, "LAK": 0.092}, {"member": "Ta", "note": "The clean boundary has 0.105 fΩ m² in r²SCAN. In r²SCAN and PBEsol and LAK this cell or the clean one lacks the second, refined self-consistent run, so their difference is less sure.", "r²SCAN": 0.419, "PBEsol": 0.418, "LAK": 0.414}, {"member": "Ti", "note": "The clean boundary has 0.105 fΩ m² in r²SCAN. In r²SCAN and PBEsol and LAK this cell or the clean one lacks the second, refined self-consistent run, so their difference is less sure.", "r²SCAN": 0.287, "PBEsol": 0.29, "LAK": 0.285}, {"member": "W", "note": "The clean boundary has 0.105 fΩ m² in r²SCAN. In r²SCAN and PBEsol and LAK this cell or the clean one lacks the second, refined self-consistent run, so their difference is less sure.", "r²SCAN": 0.579, "PBEsol": 0.577, "LAK": 0.579}, {"member": "Zn", "note": "The clean boundary has 0.105 fΩ m² in r²SCAN. In r²SCAN and PBEsol and LAK this cell or the clean one lacks the second, refined self-consistent run, so their difference is less sure.", "r²SCAN": 0.005, "PBEsol": 0.005, "LAK": 0.006}], "agreement": {"margin": 0.0031, "PBEsol against r²SCAN": {"on_each_member's_sign": {"agree": 22, "disagree": 0}, "on_each_pair's_order": {"agree": 220, "disagree": 4, "too_close_to_tell": 7}, "mean_difference": 0.00814, "mean_absolute_difference_as_percent_of_the_mean_size": 7.8, "mean_absolute_difference_in_changes_between_members_as_percent_of_their_mean_size": 13.5}, "LAK against r²SCAN": {"on_each_member's_sign": {"agree": 19, "disagree": 0}, "on_each_pair's_order": {"agree": 168, "disagree": 0, "too_close_to_tell": 3}, "mean_difference": 0.00305, "mean_absolute_difference_as_percent_of_the_mean_size": 2.1, "mean_absolute_difference_in_changes_between_members_as_percent_of_their_mean_size": 2.5}, "LDA against r²SCAN": {"on_each_member's_sign": {"agree": 3, "disagree": 0}, "on_each_pair's_order": {"agree": 2, "disagree": 1}, "mean_difference": 0.0783, "mean_absolute_difference_as_percent_of_the_mean_size": 45.2, "mean_absolute_difference_in_changes_between_members_as_percent_of_their_mean_size": 15.0}}}, {"quantity": "the added specific resistance at 3.19 guests per nm², in fΩ m²", "methods_and_checks": [{"for": ["Ag", "Al", "B", "C", "Cl", "F", "H", "Mg", "N", "Ni", "P", "Ru", "S", "Si", "Ta", "Ti", "W", "Zn"], "about": "Landauer transmission from plane-wave DFT, in r²SCAN, PBEsol and LAK (the meta-GGA of Lebeda, Aschebrock and Kümmel), across one flat, ordered boundary that r²SCAN relaxed from potentials' proposals. The resistance leaves out the perfect crystals' ballistic one. We found no usable measurement of what a known amount of an impurity adds to a boundary's resistance. On elemental metals' clean boundaries this method missed its lab check, as in earlier studies, since real polycrystals resisted up to several times as much. The guests are an ordered array, relaxed from the lowest site that a dilute search found."}, {"for": ["Co", "Mn", "Mo"], "about": "The resistance leaves out the perfect crystals' ballistic one. We found no usable measurement of what a known amount of an impurity adds to a boundary's resistance. On elemental metals' clean boundaries this method missed its lab check, as in earlier studies, since real polycrystals resisted up to several times as much. The guests are an ordered array, relaxed from the lowest site that a dilute search found."}], "members": [{"member": "Ag", "note": "The clean boundary has 0.105 fΩ m² in r²SCAN. In r²SCAN and PBEsol and LAK this cell or the clean one lacks the second, refined self-consistent run, so their difference is less sure.", "r²SCAN": 0.039, "PBEsol": 0.037, "LAK": 0.043}, {"member": "Al", "note": "The clean boundary has 0.105 fΩ m² in r²SCAN. In r²SCAN and PBEsol and LAK this cell or the clean one lacks the second, refined self-consistent run, so their difference is less sure.", "r²SCAN": 0.073, "PBEsol": 0.069, "LAK": 0.08}, {"member": "B", "note": "The clean boundary has 0.105 fΩ m² in r²SCAN. From its start at the searched site the grains slid by 0.0 Å, and neighbours' distances changed by up to 0.7 Å. So the boundary has changed its form, and the added resistance includes that. In r²SCAN and PBEsol and LAK this cell or the clean one lacks the second, refined self-consistent run, so their difference is less sure.", "r²SCAN": 0.151, "PBEsol": 0.146, "LAK": 0.162}, {"member": "C", "note": "The clean boundary has 0.105 fΩ m² in r²SCAN. In r²SCAN and PBEsol and LAK this cell or the clean one lacks the second, refined self-consistent run, so their difference is less sure.", "r²SCAN": 0.291, "PBEsol": 0.282, "LAK": 0.306}, {"member": "Cl", "note": "The clean boundary has 0.105 fΩ m² in r²SCAN. In r²SCAN and PBEsol and LAK this cell or the clean one lacks the second, refined self-consistent run, so their difference is less sure.", "r²SCAN": 0.63, "PBEsol": 0.586, "LAK": 0.655}, {"member": "Co", "r²SCAN": 0.061, "PBEsol": 0.262, "LDA": 0.252}, {"member": "F", "note": "The clean boundary has 0.105 fΩ m² in r²SCAN. From its start at the searched site the grains slid by 0.1 Å, and neighbours' distances changed by up to 0.8 Å. So the boundary has changed its form, and the added resistance includes that. In r²SCAN and PBEsol and LAK this cell or the clean one lacks the second, refined self-consistent run, so their difference is less sure.", "r²SCAN": 0.407, "PBEsol": 0.388, "LAK": 0.418}, {"member": "H", "note": "The clean boundary has 0.105 fΩ m² in r²SCAN. In r²SCAN and PBEsol and LAK this cell or the clean one lacks the second, refined self-consistent run, so their difference is less sure.", "r²SCAN": 0.082, "PBEsol": 0.074, "LAK": 0.088}, {"member": "Mg", "note": "The clean boundary has 0.105 fΩ m² in r²SCAN. In r²SCAN and PBEsol and LAK this cell or the clean one lacks the second, refined self-consistent run, so their difference is less sure.", "r²SCAN": 0.047, "PBEsol": 0.045, "LAK": 0.046}, {"member": "Mn", "r²SCAN": 0.081, "PBEsol": 0.113, "LDA": 0.126}, {"member": "Mo", "r²SCAN": 0.949, "PBEsol": 0.998, "LDA": 0.999}, {"member": "N", "note": "The clean boundary has 0.105 fΩ m² in r²SCAN. In r²SCAN and PBEsol and LAK this cell or the clean one lacks the second, refined self-consistent run, so their difference is less sure.", "r²SCAN": 0.518, "PBEsol": 0.504, "LAK": 0.53}, {"member": "Ni", "note": "The clean boundary has 0.105 fΩ m² in r²SCAN. In r²SCAN the guest hardly binds to this boundary, if at all, so it wouldn't gather there. Its site lies 3.0 Å from the plane, inside a grain. In r²SCAN and PBEsol and LAK this cell or the clean one lacks the second, refined self-consistent run, so their difference is less sure.", "r²SCAN": 0.034, "PBEsol": 0.035, "LAK": 0.035}, {"member": "P", "note": "The clean boundary has 0.105 fΩ m² in r²SCAN. In r²SCAN and PBEsol and LAK this cell or the clean one lacks the second, refined self-consistent run, so their difference is less sure.", "r²SCAN": 0.26, "PBEsol": 0.246, "LAK": 0.278}, {"member": "Ru", "note": "The clean boundary has 0.105 fΩ m² in r²SCAN. In r²SCAN and PBEsol and LAK this cell or the clean one lacks the second, refined self-consistent run, so their difference is less sure.", "r²SCAN": 0.476, "PBEsol": 0.469, "LAK": 0.477}, {"member": "S", "note": "The clean boundary has 0.105 fΩ m² in r²SCAN. From its start at the searched site the grains slid by 0.2 Å, and neighbours' distances changed by up to 0.6 Å. So the boundary has changed its form, and the added resistance includes that. In r²SCAN and PBEsol and LAK this cell or the clean one lacks the second, refined self-consistent run, so their difference is less sure.", "r²SCAN": 0.427, "PBEsol": 0.387, "LAK": 0.459}, {"member": "Si", "note": "The clean boundary has 0.105 fΩ m² in r²SCAN. In r²SCAN and PBEsol and LAK this cell or the clean one lacks the second, refined self-consistent run, so their difference is less sure.", "r²SCAN": 0.142, "PBEsol": 0.135, "LAK": 0.152}, {"member": "Ta", "note": "The clean boundary has 0.105 fΩ m² in r²SCAN. In r²SCAN and PBEsol and LAK this cell or the clean one lacks the second, refined self-consistent run, so their difference is less sure.", "r²SCAN": 0.745, "PBEsol": 0.737, "LAK": 0.753}, {"member": "Ti", "note": "The clean boundary has 0.105 fΩ m² in r²SCAN. In r²SCAN and PBEsol and LAK this cell or the clean one lacks the second, refined self-consistent run, so their difference is less sure.", "r²SCAN": 0.377, "PBEsol": 0.374, "LAK": 0.378}, {"member": "W", "note": "The clean boundary has 0.105 fΩ m² in r²SCAN. In r²SCAN and PBEsol and LAK this cell or the clean one lacks the second, refined self-consistent run, so their difference is less sure.", "r²SCAN": 1.02, "PBEsol": 1.02, "LAK": 1.02}, {"member": "Zn", "note": "The clean boundary has 0.105 fΩ m² in r²SCAN. In r²SCAN and PBEsol and LAK this cell or the clean one lacks the second, refined self-consistent run, so their difference is less sure.", "r²SCAN": 0.017, "PBEsol": 0.017, "LAK": 0.018}], "agreement": {"margin": 0.0031, "PBEsol against r²SCAN": {"on_each_member's_sign": {"agree": 21, "disagree": 0}, "on_each_pair's_order": {"agree": 201, "disagree": 6, "too_close_to_tell": 3}, "mean_difference": 0.00462, "mean_absolute_difference_as_percent_of_the_mean_size": 6.9, "mean_absolute_difference_in_changes_between_members_as_percent_of_their_mean_size": 11.0}, "LAK against r²SCAN": {"on_each_member's_sign": {"agree": 18, "disagree": 0}, "on_each_pair's_order": {"agree": 152, "disagree": 0, "too_close_to_tell": 1}, "mean_difference": 0.009, "mean_absolute_difference_as_percent_of_the_mean_size": 2.9, "mean_absolute_difference_in_changes_between_members_as_percent_of_their_mean_size": 3.1}, "LDA against r²SCAN": {"on_each_member's_sign": {"agree": 3, "disagree": 0}, "on_each_pair's_order": {"agree": 2, "disagree": 1}, "mean_difference": 0.0953, "mean_absolute_difference_as_percent_of_the_mean_size": 26.2, "mean_absolute_difference_in_changes_between_members_as_percent_of_their_mean_size": 16.4}}}, {"quantity": "the added specific resistance at 6.39 guests per nm², in fΩ m²", "methods_and_checks": [{"for": ["Ag", "Al", "B", "C", "Cl", "F", "H", "Mg", "Mo", "N", "Ni", "P", "Ru", "S", "Si", "Ta", "Ti", "W", "Zn"], "about": "Landauer transmission from plane-wave DFT, in r²SCAN, PBEsol and LAK (the meta-GGA of Lebeda, Aschebrock and Kümmel), across one flat, ordered boundary that r²SCAN relaxed from potentials' proposals. The resistance leaves out the perfect crystals' ballistic one. We found no usable measurement of what a known amount of an impurity adds to a boundary's resistance. On elemental metals' clean boundaries this method missed its lab check, as in earlier studies, since real polycrystals resisted up to several times as much. The guests are an ordered array, relaxed from the lowest site that a dilute search found."}, {"for": ["Co", "Mn"], "about": "The resistance leaves out the perfect crystals' ballistic one. We found no usable measurement of what a known amount of an impurity adds to a boundary's resistance. On elemental metals' clean boundaries this method missed its lab check, as in earlier studies, since real polycrystals resisted up to several times as much. The guests are an ordered array, relaxed from the lowest site that a dilute search found."}], "members": [{"member": "Ag", "note": "The clean boundary has 0.105 fΩ m² in r²SCAN. From its start at the searched site the grains slid by 0.4 Å, and neighbours' distances changed by up to 0.3 Å. So the boundary has changed its form, and the added resistance includes that. In r²SCAN and PBEsol and LAK this cell or the clean one lacks the second, refined self-consistent run, so their difference is less sure.", "r²SCAN": 0.058, "PBEsol": 0.054, "LAK": 0.065}, {"member": "Al", "note": "The clean boundary has 0.105 fΩ m² in r²SCAN. In r²SCAN and PBEsol and LAK this cell or the clean one lacks the second, refined self-consistent run, so their difference is less sure.", "r²SCAN": 0.163, "PBEsol": 0.153, "LAK": 0.18}, {"member": "B", "note": "The clean boundary has 0.105 fΩ m² in r²SCAN. From its start at the searched site the grains slid by 0.0 Å, and neighbours' distances changed by up to 0.7 Å. So the boundary has changed its form, and the added resistance includes that. In r²SCAN and PBEsol and LAK this cell or the clean one lacks the second, refined self-consistent run, so their difference is less sure.", "r²SCAN": 0.211, "PBEsol": 0.205, "LAK": 0.227}, {"member": "C", "note": "The clean boundary has 0.105 fΩ m² in r²SCAN. From its start at the searched site the grains slid by 0.1 Å, and neighbours' distances changed by up to 0.8 Å. So the boundary has changed its form, and the added resistance includes that. In r²SCAN and PBEsol and LAK this cell or the clean one lacks the second, refined self-consistent run, so their difference is less sure.", "r²SCAN": 0.474, "PBEsol": 0.459, "LAK": 0.501}, {"member": "Cl", "note": "The clean boundary has 0.105 fΩ m² in r²SCAN. From its start at the searched site the grains slid by 0.1 Å, and neighbours' distances changed by up to 1.2 Å. So the boundary has changed its form, and the added resistance includes that. In r²SCAN and PBEsol and LAK this cell or the clean one lacks the second, refined self-consistent run, so their difference is less sure.", "r²SCAN": 0.892, "PBEsol": 0.801, "LAK": 0.959}, {"member": "Co", "r²SCAN": 0.118, "PBEsol": 0.24, "LDA": 0.238}, {"member": "F", "note": "The clean boundary has 0.105 fΩ m² in r²SCAN. From its start at the searched site the grains slid by 0.6 Å, and neighbours' distances changed by up to 1.4 Å. So the boundary has changed its form, and the added resistance includes that. In r²SCAN and PBEsol and LAK this cell or the clean one lacks the second, refined self-consistent run, so their difference is less sure.", "r²SCAN": 0.855, "PBEsol": 0.813, "LAK": 0.873}, {"member": "H", "note": "The clean boundary has 0.105 fΩ m² in r²SCAN. From its start at the searched site the grains slid by 0.3 Å, and neighbours' distances changed by up to 1.0 Å. So the boundary has changed its form, and the added resistance includes that. In r²SCAN and PBEsol and LAK this cell or the clean one lacks the second, refined self-consistent run, so their difference is less sure.", "r²SCAN": 0.174, "PBEsol": 0.158, "LAK": 0.189}, {"member": "Mg", "note": "The clean boundary has 0.105 fΩ m² in r²SCAN. From its start at the searched site the grains slid by 0.4 Å, and neighbours' distances changed by up to 0.3 Å. So the boundary has changed its form, and the added resistance includes that. In r²SCAN and PBEsol and LAK this cell or the clean one lacks the second, refined self-consistent run, so their difference is less sure.", "r²SCAN": 0.051, "PBEsol": 0.048, "LAK": 0.052}, {"member": "Mn", "r²SCAN": 0.145, "PBEsol": 0.236, "LDA": 0.256}, {"member": "Mo", "note": "The clean boundary has 0.105 fΩ m² in r²SCAN. In r²SCAN and PBEsol and LAK this cell or the clean one lacks the second, refined self-consistent run, so their difference is less sure.", "r²SCAN": 0.86, "PBEsol": 0.849, "LAK": 0.863}, {"member": "N", "note": "The clean boundary has 0.105 fΩ m² in r²SCAN. From its start at the searched site the grains slid by 0.4 Å, and neighbours' distances changed by up to 0.5 Å. So the boundary has changed its form, and the added resistance includes that. In r²SCAN and PBEsol and LAK this cell or the clean one lacks the second, refined self-consistent run, so their difference is less sure.", "r²SCAN": 0.709, "PBEsol": 0.7, "LAK": 0.713}, {"member": "Ni", "note": "The clean boundary has 0.105 fΩ m² in r²SCAN. In r²SCAN the guest hardly binds to this boundary, if at all, so it wouldn't gather there. Its site lies 3.0 Å from the plane, inside a grain. In r²SCAN and PBEsol and LAK this cell or the clean one lacks the second, refined self-consistent run, so their difference is less sure.", "r²SCAN": 0.084, "PBEsol": 0.086, "LAK": 0.085}, {"member": "P", "note": "The clean boundary has 0.105 fΩ m² in r²SCAN. In r²SCAN and PBEsol and LAK this cell or the clean one lacks the second, refined self-consistent run, so their difference is less sure.", "r²SCAN": 0.522, "PBEsol": 0.471, "LAK": 0.58}, {"member": "Ru", "note": "The clean boundary has 0.105 fΩ m² in r²SCAN. In r²SCAN and PBEsol and LAK this cell or the clean one lacks the second, refined self-consistent run, so their difference is less sure.", "r²SCAN": 0.383, "PBEsol": 0.375, "LAK": 0.389}, {"member": "S", "note": "The clean boundary has 0.105 fΩ m² in r²SCAN. In r²SCAN and PBEsol and LAK this cell or the clean one lacks the second, refined self-consistent run, so their difference is less sure.", "r²SCAN": 0.555, "PBEsol": 0.52, "LAK": 0.583}, {"member": "Si", "note": "The clean boundary has 0.105 fΩ m² in r²SCAN. In r²SCAN and PBEsol and LAK this cell or the clean one lacks the second, refined self-consistent run, so their difference is less sure.", "r²SCAN": 0.314, "PBEsol": 0.291, "LAK": 0.341}, {"member": "Ta", "note": "The clean boundary has 0.105 fΩ m² in r²SCAN. From its start at the searched site the grains slid by 1.0 Å, and neighbours' distances changed by up to 0.8 Å. So the boundary has changed its form, and the added resistance includes that. In r²SCAN and PBEsol and LAK this cell or the clean one lacks the second, refined self-consistent run, so their difference is less sure.", "r²SCAN": 0.486, "PBEsol": 0.471, "LAK": 0.509}, {"member": "Ti", "note": "The clean boundary has 0.105 fΩ m² in r²SCAN. From its start at the searched site the grains slid by 0.5 Å, and neighbours' distances changed by up to 0.3 Å. So the boundary has changed its form, and the added resistance includes that. In r²SCAN and PBEsol and LAK this cell or the clean one lacks the second, refined self-consistent run, so their difference is less sure.", "r²SCAN": 0.44, "PBEsol": 0.446, "LAK": 0.445}, {"member": "W", "note": "The clean boundary has 0.105 fΩ m² in r²SCAN. In r²SCAN and PBEsol and LAK this cell or the clean one lacks the second, refined self-consistent run, so their difference is less sure.", "r²SCAN": 0.887, "PBEsol": 0.877, "LAK": 0.893}, {"member": "Zn", "note": "The clean boundary has 0.105 fΩ m² in r²SCAN. In r²SCAN and PBEsol and LAK this cell or the clean one lacks the second, refined self-consistent run, so their difference is less sure.", "r²SCAN": 0.055, "PBEsol": 0.053, "LAK": 0.06}], "agreement": {"margin": 0.0031, "PBEsol against r²SCAN": {"on_each_member's_sign": {"agree": 21, "disagree": 0}, "on_each_pair's_order": {"agree": 198, "disagree": 10, "too_close_to_tell": 2}, "mean_difference": -0.00619, "mean_absolute_difference_as_percent_of_the_mean_size": 6.8, "mean_absolute_difference_in_changes_between_members_as_percent_of_their_mean_size": 11.9}, "LAK against r²SCAN": {"on_each_member's_sign": {"agree": 19, "disagree": 0}, "on_each_pair's_order": {"agree": 168, "disagree": 1, "too_close_to_tell": 2}, "mean_difference": 0.0176, "mean_absolute_difference_as_percent_of_the_mean_size": 4.1, "mean_absolute_difference_in_changes_between_members_as_percent_of_their_mean_size": 5.4}, "LDA against r²SCAN": {"on_each_member's_sign": {"agree": 2, "disagree": 0}, "on_each_pair's_order": {"agree": 1, "disagree": 0}, "mean_difference": 0.116, "mean_absolute_difference_as_percent_of_the_mean_size": 87.8, "mean_absolute_difference_in_changes_between_members_as_percent_of_their_mean_size": 33.3}}}]}